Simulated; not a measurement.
{"formula": "Co6AlSi", "space_group": "P4/mmm", "property": "electric field gradients and quadrupole couplings", "method": {"name": "r²SCAN", "program": "dft", "known_error": "In our tests on 74 crystals, none a known magnet or with a U, 83 quadrupole couplings lay typically 10% from the measured ones, but small ones can be far off, and in four salts with nearly degenerate d orbitals Fe's Mössbauer splittings were mostly 1.6 to 3 times too large."}, "notes": ["The gradients are for atoms at rest. Vzz is the tensor's principal value of largest size. A coupling is the size of eQVzz/h, for the isotope's tabulated quadrupole moment Q (Stone, IAEA, INDC(NDS)-0833, 2021). A site's number counts its element's sites in the structure's order.", "The gradients are those of the magnetic state, whose order, uneven filling of the orbitals or slight distortion can give a site a gradient or an asymmetry that the structure's symmetry forbids. Where it makes a site's atoms differ, the largest is given. An NQR line leaves out the hyperfine field of that order, which would split it.", "The remaining notes are on the crystal's structure and ground state.", "r²SCAN puts the magnetic metals Cr, Fe and Co too low in energy beside many of their compounds, so one that has been made can seem unstable, most of all where that element is among its competing phases.", "r²SCAN can give a metal moments that are too large, or that the real one lacks, and can choose the wrong order."], "caution": "Some of these results are doubtful; see the notes after them.", "values": {"sites": {"Co1": {"Vzz_1e21_V_per_m2": 10.1, "asymmetry": 0.0, "isotope": "59Co", "quadrupole_coupling_size_MHz": 103, "highest_NQR_line_MHz": 22.0}, "Co2": {"Vzz_1e21_V_per_m2": -7.09, "asymmetry": 0.0, "isotope": "59Co", "quadrupole_coupling_size_MHz": 72.0, "highest_NQR_line_MHz": 15.4}, "Co3": {"Vzz_1e21_V_per_m2": 0.26, "asymmetry": 0.97, "isotope": "59Co", "quadrupole_coupling_size_MHz": 2.67, "highest_NQR_line_MHz": 0.513}, "Al": {"Vzz_1e21_V_per_m2": -0.15, "asymmetry": 0.0, "Vzz_axis": "along c", "isotope": "27Al", "quadrupole_coupling_size_MHz": 0.544, "highest_NQR_line_MHz": 0.163}, "Si": {"Vzz_1e21_V_per_m2": 0.23, "asymmetry": 0.0}}}, "structure": {"cell": {"a": 3.954, "c": 5.614}, "sites": [["Co", "1a", 0, 0, 0], ["Co", "1d", 0.5, 0.5, 0.5], ["Co", "4i", 0, 0.5, 0.2419], ["Al", "1b", 0, 0, 0.5], ["Si", "1c", 0.5, 0.5, 0]], "relaxed_in": "r²SCAN", "starting_structure": "a calculated one from the Open Quantum Materials Database"}, "ground_state": {"method": "r²SCAN", "program": "dft", "energy_above_hull_meV_per_atom": 18, "magnetic_order": "ferromagnetic"}, "notes_on_the_results": {"notes": ["By Löwdin's projections, Al's p orbital along the axis of Vzz holds 0.96 electrons, and the two across it 0.95 each on average. These counts move charge from anions to cations, so they compare only between sites with like neighbours, and to about 0.03 electron. In our tests an imbalance of under 0.2 electron followed the gradient poorly.", "At Co1, Co2, Co3 and Si, a coarser mesh of k-points may change the gradient by up to a quarter, or by 0.04 × 10²¹ V/m² where it is small.", "Where the asymmetry is near 1, Vzz's sign and axis say little.", "The remaining notes are on the crystal's structure and ground state.", "Another structure of this formula, one built by analogy with a form of Ni₆AlSi, in space group P4/mmm too but with its atoms arranged differently, lies 8 meV per atom below the crystal."]}, "run_times": {"this_property": ["r²SCAN single point with electric field gradients, 2 runs (8 atoms, spin-polarised): 48 s (2,048 k-points) and 75 s (4,500 k-points) on 16 vCPUs (AMD EPYC).", "r²SCAN single point (8 atoms, 972 k-points, spin-polarised): 97 s on 4 vCPUs (AMD EPYC).", "Together these used 39 vCPU-minutes."]}}